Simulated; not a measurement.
{"formula": "Co2FeO4", "space_group": "Imma", "property": "lattice thermal conductivity", "of": {"temperature_K": 600}, "method": {"name": "the phonons' Boltzmann equation with three-phonon, four-phonon and isotope scattering but none by spins, and wave-like tunnelling between branches, on forces from r²SCAN+U", "program": "The DFT code, phono3py 4.13 and FourPhonon 1.3, with our own scripts for the force constants", "known_error": "In our test of r²SCAN near 300 K on 44 crystals that are bonded in three dimensions, it lay typically 13% above single crystals' measured values and 50% above polycrystals', and one in ten was off by a factor of 2. None of those was a metal or a magnet, or held hydrogen."}, "notes": ["The conductivity is a mean over directions, for the perfect lattice as it is at 0 K, whether or not that survives to this temperature.", "The force constants were fitted to the forces in 100 randomly displaced supercells, with Born charges found by perturbation theory with PBEsol+U, on the crystal as relaxed in that, with a U of 3.32 eV on Co and 3.5 eV on Fe.", "The strongest bonds set the cubic forces' share, which says little of a loosely held atom.", "The carriers' medians are weighted by the heat that each mode carries, and that of the free path needn't be the product of the other two. These medians follow whichever modes still carry the heat, so more scattering can raise them.", "Branches are counted from the lowest at each wavevector.", "The phonons' mesh has 630 wavevectors, and a listed mode's share of the heat is that of all its equivalent wavevectors together. The modes nearest Γ also stand for the longer waves that the mesh misses, so their shares, and those of the lowest frequencies, depend on the mesh.", "Tunnelling between branches is in the conductivity, and is left out of the shares of the heat and of the medians.", "The crystal is taken as perfectly ordered, and any mixing of its elements on one kind of site, as in a solid solution, would usually lower the conductivity, and greatly if their masses differ widely.", "An element's sites are numbered in the order in which the structure lists them.", "The heat capacity and the diffusivity too are the vibrations' alone.", "Wavevectors q are in the reciprocal axes of the conventional cell.", "The remaining notes are on the crystal's structure and ground state.", "In our tests on oxides, the gap in r²SCAN with a U missed measured ones by 0.5 eV on average, and was about as often too wide as too narrow.", "r²SCAN+U can choose the wrong magnetic order, or give one to a crystal that really has none."], "caution": "Some of these results are doubtful; see the notes after them.", "values": {"conductivity_W_per_m_K": 13, "conductivity_by_axis_W_per_m_K": {"a": 14, "b": 13, "c": 13}, "isotopically_pure_conductivity_W_per_m_K": 13, "conductivity_in_100_nm_grains_W_per_m_K": 7.6, "conductivity_by_axis_within_one_100_nm_grain_W_per_m_K": {"a": 8.2, "b": 7.7, "c": 6.9}, "frequency_below_which_heat_is_carried_in_100_nm_grains_cm-1": {"50%": 102, "90%": 261}, "percent_of_heat_by_the_lowest_three_branches_in_100_nm_grains": 73, "lattice_thermal_diffusivity_mm2_per_s": 3.6, "isochoric_heat_capacity_MJ_per_m3_K": 3.77, "heat_carriers": {"median_free_path_nm": 73, "median_speed_km_per_s": 3.7, "median_lifetime_ps": 16, "percent_of_heat_capacity_that_carries_half_the_heat": 0.54}, "frequency_below_which_heat_is_carried_cm-1": {"50%": 75, "90%": 208}, "percent_of_heat_by_frequency_cm-1": {"0 to 50": 28, "50 to 100": 40, "100 to 150": 18, "150 to 200": 4, "200 to 250": 4, "250 to 300": 2, "over 300": 4}, "percent_of_heat_by_branch": {"1": 26, "2": 36, "3": 23, "4": 1, "5": 1, "6": 1, "7 to 42": 12}, "modes_that_carry_the_most_heat": [{"branch": 2, "at": "q = (0, 1/7, 0)", "equivalent_wavevectors": 2, "frequency_cm-1": 33, "speed_km_per_s": 4.0, "lifetime_ps": 120, "percent_of_heat": 2.9}, {"branch": 1, "at": "q = (0, 0, 1/5)", "equivalent_wavevectors": 2, "frequency_cm-1": 32, "speed_km_per_s": 3.9, "lifetime_ps": 120, "percent_of_heat": 2.7}, {"branch": 2, "at": "q = (1/9, 0, 0)", "equivalent_wavevectors": 2, "frequency_cm-1": 26, "speed_km_per_s": 4.1, "lifetime_ps": 150, "percent_of_heat": 2.6}, {"branch": 3, "at": "q = (1/9, 0, 1/5)", "equivalent_wavevectors": 4, "frequency_cm-1": 76, "speed_km_per_s": 7.2, "lifetime_ps": 22, "percent_of_heat": 2.6}, {"branch": 2, "at": "q = (1/9, 1/7, 1/5)", "equivalent_wavevectors": 8, "frequency_cm-1": 54, "speed_km_per_s": 4.1, "lifetime_ps": 36, "percent_of_heat": 2.5}, {"branch": 3, "at": "q = (0, 1/7, 0)", "equivalent_wavevectors": 2, "frequency_cm-1": 60, "speed_km_per_s": 7.3, "lifetime_ps": 32, "percent_of_heat": 2.5}, {"branch": 1, "at": "q = (1/9, 1/7, 0)", "equivalent_wavevectors": 4, "frequency_cm-1": 42, "speed_km_per_s": 4.0, "lifetime_ps": 69, "percent_of_heat": 2.5}, {"branch": 3, "at": "q = (1/9, 0, 0)", "equivalent_wavevectors": 2, "frequency_cm-1": 47, "speed_km_per_s": 7.3, "lifetime_ps": 42, "percent_of_heat": 2.3}], "heat_capacity_weighted_anharmonic_linewidth_percent_of_frequency": 2.1, "cubic_forces_at_classical_thermal_displacements_percent_of_harmonic": 23, "four_phonon_percent_of_heat_carrying_phonons_scattering": 7, "tunnelling_percent_of_conductivity": 4}, "structure": {"cell": {"a": 5.822, "b": 5.88, "c": 8.279}, "sites": [["Co", "4c", 0.25, 0.25, 0.25], ["Co", "4e", 0, 0.25, 0.6229], ["Fe", "4a", 0, 0, 0], ["O", "8h", 0, 0.0299, 0.2437], ["O", "8i", 0.2329, 0.25, 0.0171]], "relaxed_in": "r²SCAN+U (U = 2.3 eV on Co and 2.5 eV on Fe)", "starting_structure": "a calculated one from the Materials Project"}, "ground_state": {"method": "r²SCAN+U", "program": "dft", "energy_above_hull_meV_per_atom": 29, "magnetic_order": "ferrimagnetic"}, "notes_on_the_results": {"notes": ["Those differ slightly, which adds to the error of any difference between the runs, and can by itself fail a check.", "The forces are those of the ferrimagnetic state that was calculated, at 0 K. Its spins or orbitals then have less symmetry than the crystal, so the fit averages the force constants over their domains, and misses the harmonic forces by 1.0%. Heat that the spins carry is left out, and so is their scattering of phonons. That scattering would lower the lattice's part, above all where the spins are disordered. In our test at 300 K, MnF₂, MnO and MnTe, and NiO and Fe₂O₃ with a U, came out at 0.7 to 1.4 times their measured conductivities, but Cr₂O₃ at 3.4 times.", "The conductivity would be 8% higher without four-phonon scattering, and unchanged in the relaxation-time approximation.", "Our own correction for the longest sound waves, which phono3py's mesh samples poorly, gives 15% of the conductivity.", "The grains' walls are taken to scatter every phonon. The conductivity in grains includes 0.51 W/(m K) of tunnelling, which was calculated again with the walls' scattering added to the modes' widths. The values by axis within one grain include tunnelling.", "Tunnelling isn't calculated again for the mean values without four-phonon scattering and with one isotope of each element, but is held at 0.51 W/(m K).", "By the fitted force constants, the lowest optical mode at Γ is 156 cm⁻¹, with 76% of its kinetic energy on Fe and 15% on Co (15% on Co1); and the lowest mode of the waves that double the cell, at q = (1/2, 0, 1/2), is 93 cm⁻¹, moving the atoms mostly along b, with 50% of its kinetic energy on Fe, 26% on Co (17% on Co2) and 24% on O (17% on O2). A mode can be low because its atoms are heavy, so these shares needn't show which atom is held most loosely.", "A separate calculation of its harmonic spectrum, by frozen waves, found no imaginary mode at its own wavevectors."]}, "run_times": {"this_property": ["Drawing of randomly displaced supercells: 3 s on 4 vCPUs (AMD EPYC).", "r²SCAN+U single point, 15 runs (spin-polarised): from 45 s (42 atoms, 12 k-points) to 6.4 min (70 atoms, 32 k-points) on 16 vCPUs, summing to 30 min.", "r²SCAN+U single point, 6 runs (70 atoms, spin-polarised): from 7 s to 13 s (both of those: 12 k-points) on one H100 GPU, summing to 61 s.", "r²SCAN+U single point, 79 runs (spin-polarised): from 93 s (42 atoms, 12 k-points) to 62 min (70 atoms, 12 k-points) on 4 vCPUs, summing to 13 h.", "r²SCAN+U single point, 3 runs (spin-polarised): from 2.1 min to 3.6 min (both of those: 70 atoms, 2×2×2 k-mesh) on one H100 GPU, summing to 7.8 min.", "r²SCAN+U single point (42 atoms, 18 k-points, spin-polarised): 19 min on 16 vCPUs (AMD EPYC).", "r²SCAN+U single point, with its SCF unconverged (56 atoms, 12 k-points, spin-polarised): 49 min on 4 vCPUs (Intel Xeon 6975P-C).", "PBEsol+U single point, 6 runs (14 atoms, spin-polarised): from 5 s (48 k-points, light settings) to 20 s (384 k-points) on 4 vCPUs, summing to 74 s.", "PBEsol+U search for the lowest filling of the orbitals, 2 runs (14 atoms, 16 k-points, spin-polarised, light settings): 4 to 88 s each on 4 vCPUs.", "PBEsol+U relaxation (14 atoms, 5×5×5 k-mesh, spin-polarised, 7 steps): 47 s on 4 vCPUs (Intel Xeon 6975P-C).", "PBEsol+U single point with band energies, 3 runs (14 atoms, 300 k-points, spin-polarised): from 15 s (bands at 24 k-points) to 42 s (bands at 11 k-points) on 4 vCPUs, summing to 97 s.", "PBEsol+U DFPT permittivity and Born charges with their ground state (14 atoms, 192 k-points, further k-points of its own for the field's response, spin-polarised): 4.4 min on 4 vCPUs (Intel Xeon 6975P-C).", "phono3py and FourPhonon, phonon Boltzmann transport with three-phonon scattering and randomly sampled four-phonon processes, after a fit of force constants to given forces (14 atoms, 630 three-phonon q-points): 4.7 min on 16 vCPUs (AMD EPYC).", "Together these used 70 vCPU-hours and 8.8 min of an H100."]}}